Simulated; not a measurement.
{"formula": "Cs2KMo3F12", "space_group": "R-3m", "property": "effective masses", "method": {"name": "r²SCAN+U without spin–orbit coupling or phonons, as the bare bands' conductivity masses, averaged over each edge's carriers at 300 K", "program": "The DFT code and BoltzTraP2 26.3.1"}, "notes": ["A carrier's mass is the harmonic mean over directions.", "The distance to the next band is the least at one k-point, among the states within 0.1 eV of the edge.", "The masses are averaged over magnetic domains.", "A density-of-states mass is that of one band with both spins which would hold as many carriers.", "The moments are held in their order, which a real crystal may have lost at 300 K. Another order, even of nearly the same energy, can halve or double a heavy mass.", "Values are capped at 50 mₑ. A heavier mass is only rough, and the interpolation's noise can make it far too light.", "These masses can depend strongly on the U, and with the same U two codes differed by a quarter in one of our tests. Real carriers in such a crystal may hop as small polarons, which are left out.", "Coordinates of k are in the reciprocal axes of the conventional cell.", "The remaining notes are on the crystal's structure and ground state.", "The gap in r²SCAN+U may be too narrow, but a U on Mo or W can also open a gap in a crystal that is really a metal.", "r²SCAN+U can choose the wrong magnetic order, or give one to a crystal that really has none."], "caution": "Some of these results are doubtful; see the notes after them.", "structure": {"cell": {"a": 7.824, "c": 19.1}, "sites": [["Cs", "6c", 0, 0, 0.3808], ["K", "3a", 0, 0, 0], ["Mo", "9d", 0.5, 0, 0.5], ["F", "18h", 0.1324, 0.8676, 0.1542], ["F", "18h", 0.1538, 0.8462, 0.7277]], "relaxed_in": "r²SCAN+U (U = 2.7 eV on Mo)", "starting_structure": "a calculated one from the Alexandria database"}, "values": {"electron_mass_mₑ": 1.4, "electron_masses_by_direction_mₑ": {"in the ab plane": 0.94, "along c": 28}, "electron_density_of_states_mass_mₑ": 1.4, "effective_density_of_conduction_states_at_300_K_per_cm3": 4.2e+19, "conduction_bottom_at": "Γ", "distance_to_the_next_conduction_band_of_its_spin_eV": 0.6, "distance_to_the_conduction_bottom_of_the_other_spin_eV": 0.11, "hole_mass_mₑ": 4.5, "hole_masses_by_direction_mₑ": {"in the ab plane": 3.0, "along c": "over 50"}, "hole_density_of_states_mass_mₑ": 6.7, "effective_density_of_valence_states_at_300_K_per_cm3": 4.3e+20, "valence_top_at": "zone-boundary point k = (0, 0, 1.5)", "distance_to_the_next_valence_band_of_its_spin_eV": 0.23, "distance_to_the_valence_top_of_the_other_spin_eV": 0.3}, "ground_state": {"method": "r²SCAN+U", "program": "dft", "energy_above_hull_meV_per_atom": 10, "magnetic_order": "ferrimagnetic", "kind_of_order_is_decided_in_this_method": false}, "notes_on_the_results": {"notes": ["Holes, whose edge lies at the zone-boundary point k = (0, 0, 1.5): 3.04 mₑ in the ab plane and 70 along c, with a harmonic mean of 4.47. Their density-of-states mass, that of one band with both spins which would hold as many carriers as all their valleys do, is 6.66 mₑ. At the edge's own wavevector, the next band of its spin lies 0.35 eV lower. Among the states within 0.1 eV of the edge, that vertical distance falls to about 0.23 eV. The other spin's edge lies about 0.30 eV lower.", "HSE06 puts the valence top at zone-boundary point k = (0, 0.5, 1), so the holes' masses may differ from these.", "HSE06 puts the conduction bottom in the other spin, so the electrons' masses may differ from these.", "The remaining notes are on the crystal's structure and ground state.", "The magnetic order is undecided, since the lowest states are too close to rank with confidence.", "The gap depends on the order: in r²SCAN+U and on the same k-points, another state, with opposed spins and no net moment, has a gap that is 0.33 eV wider."], "on_the_method": {"known_error": "We have no test on magnets or on bands as narrow as its holes', whose masses depend strongly on the functional and the U, and whose real carriers often hop as small polarons."}}, "run_times": {"this_property": ["r²SCAN+U single point with band energies, 6 runs (18 atoms, 128 k-points, spin-polarised): from 21 s (bands at 1 k-point) to 90 s (bands at 320 k-points) on 16 vCPUs (Intel Xeon), summing to 5.1 min.", "BoltzTraP2, band interpolation and Boltzmann transport (18 atoms, 9 bands, 452 irreducible k-points): 7 s on 4 vCPUs (AMD EPYC).", "Together these used 82 vCPU-minutes."]}}